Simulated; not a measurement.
{"formula": "Ga2O3", "crystal": "β-Ga2O3", "space_group": "C2/m", "property": "how much a point defect lowers the lattice thermal conductivity", "of": {"defect": "P on O's site", "site": "4i (0.4963, 0, 0.7561)", "charge": 1, "unpaired_electrons": 0, "guest's_distance_from_that_site_in_r²SCAN_Å": 0.57, "masses_amu": {"P": 31.0, "O": 16.0}, "1e20_per_cm3_as_percent_of_the_atoms": 0.11}, "series": ["Defects on O's site in β-Ga2O3, at a charge of +1, as scatterers of heat", "P on O's site in β-Ga2O3, at each charge, as a scatterer of heat", "P on O's site in different crystals, at a charge of +1, as a scatterer of heat"], "method": {"programs": "VASP 6.6.1 for the forces, phono3py 4.13 for three-phonon scattering and the Boltzmann equation, FourPhonon 1.3 for four-phonon scattering, and our own scripts for the sum over the three lowest branches, isotope scattering (by Tamura's formula), relaxations, force constants and T-matrix", "steps": ["The defect's spin and starting structure were taken from a separate search of ours in VASP, among several structures. By that search's energies in r²SCAN, set against HSE06's band edges, this is its stable charge for Fermi levels from 2.22 to 3.31 eV above the valence-band top, in a gap of 4.2 eV.", "It was relaxed in r²SCAN in supercells of 90 and 160 sites, and from r²SCAN's structure in HSE06 and in PBEsol in 90, each at that method's own lattice constants, in a uniform background charge. Its distances and stretching constants are given for the large supercell in r²SCAN, and for the small one in the other two.", "In each of those, force constants were calculated for the guest and its first neighbours, and for any far-moved or spin-bearing atoms and their neighbours, by moves of ±0.02 Å, with symmetry used for equivalent atoms. In r²SCAN's small supercell that was done for the nearest 20 atoms, out to about the second neighbours, and every method takes the outer ones' part from there. HSE06 and PBEsol take the change from the small supercell to the large one from r²SCAN. Further out, to about 9 Å, the change in the force constants comes from the defect's strain and the pure crystal's third-order constants.", "Each phonon's rate of scattering is the T-matrix's, which holds to all orders for one defect in an endless crystal (after Mingo and others, 2010). It's averaged over the defect's orientations, multiplied by the concentration, and added to the phonon's other rates. A rate that is given for a frequency is a weighted mean over the phonons within about 12% of it, each scaled to it as the fourth power (or within about 20% and as the square, for the pure crystal's). So near a sharp resonance it can be far from the rate at that very frequency. Mass and bonds interfere, so their separate parts don't add up to the whole. A resonance here is a frequency at which one scattering channel's phase shift rises through an odd multiple of π/2, where that channel scatters as strongly as it can. It may be sharp or very broad, and is counted only if the shift goes on by at least 0.1π before it falls back. The shifts are found with the crystal's spectrum smoothed over about 0.2% of its highest frequency, so a resonance that needs a sharper feature of that spectrum, such as a flat band's edge, isn't counted. In 200 tests on coarser grids of frequencies and wavevectors, 96% gave the same result within 3%. In the others the lowest resonance moved by up to 60%, or was found on only one grid.", "The pure crystal was relaxed in each method, at 0 K and with no thermal expansion. HSE06's was relaxed in r²SCAN with the hybrid's change in the forces and stress added, as found in a supercell of 90 atoms.", "Its harmonic force constants come from moving each atom by ±0.02 Å, in r²SCAN in a supercell of 160 atoms. HSE06's and PBEsol's are those, plus the method's own difference from r²SCAN in 90 atoms. Each supercell has one k-point, away from Γ, and a cutoff of 420 eV. The dipoles' long-range part has VASP's Born charges in PBEsol, and the electronic permittivity in r²SCAN from our DFT code. It's multiplied by 1.05 in HSE06 and 0.91 in PBEsol, as fitted to their distant force constants.", "Its third- and fourth-order constants were fitted to the forces in small, randomly shaken supercells, in r²SCAN and in PBEsol. HSE06 has no fit of its own. It takes r²SCAN's, with the third order multiplied by 0.99, the ratio of the two methods' cubic forces in one shaken supercell.", "The conductivity is the lattice's alone, with three-phonon, four-phonon and natural isotope scattering, and is a mean over directions unless one is named. Relaxation times were summed over a mesh of 2,990 wavevectors, except in the three lowest branches, which our own script summed over 6,000 distinct ones that crowd towards Γ. There the three- and four-phonon rates are interpolated, with the three-phonon ones near Γ calculated on meshes two and four times as fine. For longer waves than were calculated, both are taken to fall as the square of the frequency. What the full solution of the Boltzmann equation adds to the relaxation times' result was taken from a mesh of 126 wavevectors, and the tunnelling between branches was added."], "known_error": "This method missed our pass mark against measurements at 300 K. For 11 impurities that give few free carriers, r²SCAN's added thermal resistivity is typically off by a factor of 1.6, either way, where the mark was 1.5. The worst three are off by 2.5 to 3, and the conductivity itself typically by 22%. Of 21 pairs of their samples that differ clearly, 15 are in the right order. A twelfth impurity gave no result. No oxide is in that check. It's much worse for dopants that give free carriers. For five in Si, 3C-SiC and GaN, the measured added resistivity is typically four times r²SCAN's, and can be far more, probably because the carriers' own scattering is left out. So these values aren't those of a crystal with that many free carriers. The change in the force constants is cut off beyond the nearest atoms, in every method alike. Against r²SCAN's own forces for a frozen sound wave, on ten dopants, that put the bonds' part of the scattering off by about 10% in the middle of the acoustic band, and by a typical factor of 1.5 (2.7 at worst) at the lowest frequencies tested, either way. Against published calculations of 12 defects, r²SCAN's added resistivity is within 40% for nine. For three shallow dopants it's about two to four times smaller than theirs, which we haven't explained."}, "results": {"r²SCAN": {"mean_conductivity_at_300_K_without_free_carriers_W_per_m_K": {"pure": 19.0, "1e17 per cm³": 19.0, "1e18 per cm³": 19.0, "1e19 per cm³": 18.4, "1e20 per cm³": 15.3, "1e21 per cm³": 9.12}, "defects_per_cm3_that_lower_it_by": {"a tenth": 3.9e+19, "half": 8.5e+20}, "with_1e20_defects_per_cm3": {"fall_at_300_K_percent": 20, "added_thermal_resistivity_at_300_K_m_K_per_kW": 13, "conductivity_at_300_K_with_part_of_the_scattering_W_per_m_K": {"the change of mass alone": 18.8, "the change of the bonds alone": 15.3}, "other_conductivities_W_per_m_K": {"along a, at 300 K": {"pure": 14.1, "with_defects": 11.7}, "along b, at 300 K": {"pure": 24.5, "with_defects": 18.8}, "across a and b, at 300 K": {"pure": 18.6, "with_defects": 15.3}, "at 200 K": {"pure": 32.5, "with_defects": 23.3}, "at 400 K": {"pure": 13.6, "with_defects": 11.5}, "at 600 K": {"pure": 8.71, "with_defects": 7.84}, "with boundaries that limit free paths to 20 nm, at 300 K": {"pure": 6.17, "with_defects": 5.06}, "with boundaries that limit free paths to 100 nm, at 300 K": {"pure": 10.2, "with_defects": 7.84}, "with boundaries that limit free paths to 1000 nm, at 300 K": {"pure": 15.0, "with_defects": 11.5}}, "below_which_half_of_the_heat_is_carried_by_relaxation_times_at_300_K": {"frequency_THz": {"pure": 2.3}, "free_path_nm": {"pure": 79}}, "mean_scattering_rates_of_phonons_at_300_K_per_ns": {"1 THz": {"by_the_defects": 0.31, "by_their_mass_alone": 0.0035, "by_their_bonds_alone": 0.3, "in_the_pure_crystal": 16}, "1.5 THz": {"by_the_defects": 2.1, "by_their_mass_alone": 0.018, "by_their_bonds_alone": 2.1, "in_the_pure_crystal": 36}, "2 THz": {"by_the_defects": 13, "by_their_mass_alone": 0.065, "by_their_bonds_alone": 12, "in_the_pure_crystal": 63}, "3 THz": {"by_the_defects": 100, "by_their_mass_alone": 0.35, "by_their_bonds_alone": 100, "in_the_pure_crystal": 130}, "4 THz": {"by_the_defects": 110, "by_their_mass_alone": 1.4, "by_their_bonds_alone": 110, "in_the_pure_crystal": 210}, "6 THz": {"by_the_defects": 100, "by_their_mass_alone": 14, "by_their_bonds_alone": 100, "in_the_pure_crystal": 320}}}, "lowest_resonance": {"frequency_THz": 2.6}, "the_guest's_neighbours": [{"to": "1 O", "distance_Å": 1.73, "stretching_constant_eV_per_Å2": 13.0}, {"to": "2 Ga", "distance_Å": 2.22, "stretching_constant_eV_per_Å2": 12.9}, {"to": "1 Ga", "distance_Å": 2.24, "stretching_constant_eV_per_Å2": 12.3}], "O's_neighbours_in_the_pure_crystal": [{"to": "2 Ga", "distance_Å": 1.84, "stretching_constant_eV_per_Å2": 13.1}, {"to": "1 Ga", "distance_Å": 1.94, "stretching_constant_eV_per_Å2": 6.0}], "principal_stiffnesses_against_moving_that_atom_alone_eV_per_Å2": {"P": [22.8, 23.6, 26.3], "O in the pure crystal": [5.3, 22.5, 25.8]}}, "HSE06": {"mean_conductivity_at_300_K_without_free_carriers_W_per_m_K": {"pure": 16.4, "1e17 per cm³": 16.4, "1e18 per cm³": 16.4, "1e19 per cm³": 16.0, "1e20 per cm³": 13.5, "1e21 per cm³": 8.24}, "defects_per_cm3_that_lower_it_by": {"a tenth": 4.6e+19, "half": "over 1e21"}, "with_1e20_defects_per_cm3": {"fall_at_300_K_percent": 18, "added_thermal_resistivity_at_300_K_m_K_per_kW": 13, "conductivity_at_300_K_with_part_of_the_scattering_W_per_m_K": {"the change of mass alone": 16.3, "the change of the bonds alone": 13.5}, "other_conductivities_W_per_m_K": {"along a, at 300 K": {"pure": 12.1, "with_defects": 10.2}, "along b, at 300 K": {"pure": 20.9, "with_defects": 16.6}, "across a and b, at 300 K": {"pure": 16.3, "with_defects": 13.7}, "at 200 K": {"pure": 27.7, "with_defects": 20.5}, "at 400 K": {"pure": 11.8, "with_defects": 10.2}, "at 600 K": {"pure": 7.61, "with_defects": 6.96}, "with boundaries that limit free paths to 20 nm, at 300 K": {"pure": 5.65, "with_defects": 4.74}, "with boundaries that limit free paths to 100 nm, at 300 K": {"pure": 9.04, "with_defects": 7.18}, "with boundaries that limit free paths to 1000 nm, at 300 K": {"pure": 13.1, "with_defects": 10.4}}, "below_which_half_of_the_heat_is_carried_by_relaxation_times_at_300_K": {"frequency_THz": {"pure": 2.2}, "free_path_nm": {"pure": 74}}, "mean_scattering_rates_of_phonons_at_300_K_per_ns": {"1 THz": {"by_the_defects": 0.35, "by_their_mass_alone": 0.0034, "by_their_bonds_alone": 0.34, "in_the_pure_crystal": 21}, "1.5 THz": {"by_the_defects": 2.4, "by_their_mass_alone": 0.017, "by_their_bonds_alone": 2.3, "in_the_pure_crystal": 47}, "2 THz": {"by_the_defects": 14, "by_their_mass_alone": 0.065, "by_their_bonds_alone": 14, "in_the_pure_crystal": 82}, "3 THz": {"by_the_defects": 100, "by_their_mass_alone": 0.29, "by_their_bonds_alone": 100, "in_the_pure_crystal": 160}, "4 THz": {"by_the_defects": 120, "by_their_mass_alone": 1.1, "by_their_bonds_alone": 120, "in_the_pure_crystal": 280}, "6 THz": {"by_the_defects": 100, "by_their_mass_alone": 17, "by_their_bonds_alone": 100, "in_the_pure_crystal": 380}}}, "lowest_resonance": {"frequency_THz": 2.6}, "the_guest's_neighbours": [{"to": "1 O", "distance_Å": 1.71, "stretching_constant_eV_per_Å2": 15.6}, {"to": "2 Ga", "distance_Å": 2.22, "stretching_constant_eV_per_Å2": 13.2}, {"to": "1 Ga", "distance_Å": 2.24, "stretching_constant_eV_per_Å2": 12.3}], "O's_neighbours_in_the_pure_crystal": [{"to": "2 Ga", "distance_Å": 1.84, "stretching_constant_eV_per_Å2": 12.7}, {"to": "1 Ga", "distance_Å": 1.94, "stretching_constant_eV_per_Å2": 5.4}], "principal_stiffnesses_against_moving_that_atom_alone_eV_per_Å2": {"P": [22.8, 26.3, 26.6], "O in the pure crystal": [5.7, 21.9, 26.0]}}, "PBEsol": {"mean_conductivity_at_300_K_without_free_carriers_W_per_m_K": {"pure": 17.2, "1e17 per cm³": 17.2, "1e18 per cm³": 17.2, "1e19 per cm³": 16.7, "1e20 per cm³": 13.9, "1e21 per cm³": 8.22}, "defects_per_cm3_that_lower_it_by": {"a tenth": 4e+19, "half": 8.4e+20}, "with_1e20_defects_per_cm3": {"fall_at_300_K_percent": 19, "added_thermal_resistivity_at_300_K_m_K_per_kW": 14, "conductivity_at_300_K_with_part_of_the_scattering_W_per_m_K": {"the change of mass alone": 17.0, "the change of the bonds alone": 13.9}, "other_conductivities_W_per_m_K": {"along a, at 300 K": {"pure": 12.5, "with_defects": 10.4}, "along b, at 300 K": {"pure": 22.4, "with_defects": 17.4}, "across a and b, at 300 K": {"pure": 16.8, "with_defects": 13.8}, "at 200 K": {"pure": 29.1, "with_defects": 21.0}, "at 400 K": {"pure": 12.3, "with_defects": 10.5}, "at 600 K": {"pure": 7.93, "with_defects": 7.16}, "with boundaries that limit free paths to 20 nm, at 300 K": {"pure": 5.83, "with_defects": 4.8}, "with boundaries that limit free paths to 100 nm, at 300 K": {"pure": 9.48, "with_defects": 7.34}, "with boundaries that limit free paths to 1000 nm, at 300 K": {"pure": 13.8, "with_defects": 10.7}}, "below_which_half_of_the_heat_is_carried_by_relaxation_times_at_300_K": {"frequency_THz": {"pure": 2.2}, "free_path_nm": {"pure": 72}}, "mean_scattering_rates_of_phonons_at_300_K_per_ns": {"1 THz": {"by_the_defects": 0.43, "by_their_mass_alone": 0.004, "by_their_bonds_alone": 0.41, "in_the_pure_crystal": 18}, "1.5 THz": {"by_the_defects": 2.9, "by_their_mass_alone": 0.02, "by_their_bonds_alone": 2.8, "in_the_pure_crystal": 40}, "2 THz": {"by_the_defects": 20, "by_their_mass_alone": 0.079, "by_their_bonds_alone": 19, "in_the_pure_crystal": 70}, "3 THz": {"by_the_defects": 110, "by_their_mass_alone": 0.54, "by_their_bonds_alone": 110, "in_the_pure_crystal": 140}, "4 THz": {"by_the_defects": 110, "by_their_mass_alone": 2.2, "by_their_bonds_alone": 110, "in_the_pure_crystal": 230}, "6 THz": {"by_the_defects": 110, "by_their_mass_alone": 15, "by_their_bonds_alone": 110, "in_the_pure_crystal": 350}}}, "lowest_resonance": {"frequency_THz": 2.5}, "the_guest's_neighbours": [{"to": "1 O", "distance_Å": 1.74, "stretching_constant_eV_per_Å2": 12.7}, {"to": "2 Ga", "distance_Å": 2.22, "stretching_constant_eV_per_Å2": 12.5}, {"to": "1 Ga", "distance_Å": 2.24, "stretching_constant_eV_per_Å2": 11.9}], "O's_neighbours_in_the_pure_crystal": [{"to": "2 Ga", "distance_Å": 1.84, "stretching_constant_eV_per_Å2": 12.2}, {"to": "1 Ga", "distance_Å": 1.94, "stretching_constant_eV_per_Å2": 5.6}], "principal_stiffnesses_against_moving_that_atom_alone_eV_per_Å2": {"P": [21.0, 22.4, 24.6], "O in the pure crystal": [4.6, 20.7, 24.1]}}}, "agreement": "At 300 K, 1e20 of these defects per cm³ lower the mean conductivity by 20% in r²SCAN, 18% in HSE06 and 19% in PBEsol. So the methods agree closely on the added resistivity, whose largest value is 1.09 times the smallest. Beside that of the O that it replaces, the guest's mean stiffness is 36% higher in r²SCAN, 41% higher in HSE06 and 38% higher in PBEsol. In every method the change of the bonds alone scatters more than that of mass. The lowest resonance is at 2.6 THz in r²SCAN, 2.6 THz in HSE06 and 2.5 THz in PBEsol.", "structure": {"host": {"cell_in_Å": {"r²SCAN": {"a": 12.276, "b": 3.047, "c": 5.822, "β": 103.8}, "HSE06": {"a": 12.285, "b": 3.042, "c": 5.807, "β": 103.736}, "PBEsol": {"a": 12.273, "b": 3.049, "c": 5.811, "β": 103.733}}, "sites_in_r²SCAN": [["Ga", "4i", 0.0907, 0.0, 0.295], ["Ga", "4i", 0.3412, 0.0, 0.1853], ["O", "4i", 0.1647, 0.0, 0.6094], ["O", "4i", 0.1733, 0.0, 0.0629], ["O", "4i", 0.4963, 0.0, 0.7561]], "starting_structure": "a measured one from the Crystallography Open Database"}, "the_guest's_place_in_r²SCAN_as_fractions_of_the_cell": [0.511, 0.0, 0.857], "nearby_atoms_in_r²SCAN_in_Å_from_the_guest_with_x_along_a_and_y_in_the_plane_of_a_and_b": [["P", 0.0, 0.0, 0.0], ["O", -0.37, 0.0, 1.69], ["Ga", -1.16, -1.68, -0.87], ["Ga", -1.16, 1.68, -0.87], ["Ga", 2.2, 0.0, -0.42], ["O", 1.81, 1.68, 1.21], ["O", 1.82, -1.68, 1.21], ["O", -2.48, -1.56, 0.47], ["O", -2.48, 1.56, 0.47], ["Ga", 0.49, -1.62, 2.47], ["Ga", 0.49, 1.62, 2.47], ["O", 2.34, -1.6, -1.44], ["O", -0.04, 3.12, -0.61], ["O", 2.34, 1.6, -1.44], ["O", -0.04, -3.13, -0.61], ["Ga", -2.7, 0.0, 1.81], ["O", 0.73, 0.0, -3.28]]}, "notes": {"on all the methods": ["These values are for this defect alone, spread at random, with no clusters or precipitates. The higher concentrations may be far more than the crystal can dissolve.", "A charged defect comes with free carriers or with other defects that balance its charge, and their own scattering is left out, as is any heat that carriers conduct. For a shallow dopant, the free carriers can scatter more than the dopant does.", "The charge's pull on the ions is included only within the supercell. In 16 tests in r²SCAN, carrying it on to 11 Å by Coulomb's law typically raised the added resistivity by about 10% (from −4 to +21%), so it's probably a little low here, unless other charges screen that pull. The rates at the lowest frequencies typically rose by half, and at most nearly threefold, while some others fell. In 56 more tests it moved the lowest resonance by over 10% in about a tenth, and at most by a factor of two.", "In r²SCAN the guest has moved 0.6 Å off the site of the O that it replaces, so it isn't a plain substitution.", "Spin–orbit coupling is left out.", "In r²SCAN, the added resistivity at 1e20 per cm³ changes by 3.4% without the finest mesh of wavevectors, by relaxation times, and by 0.5% if the second neighbours' own force constants come from the strain alone.", "One of the pure crystal's shear moduli can be found from its long waves in two ways, which elasticity requires to agree. As speeds of sound, they differ by 8% in r²SCAN, probably from errors in the supercell's most distant force constants. ", "The pure crystal's own force constants and scattering rates were calculated once beforehand, in 1,291 core-hours, which the runs below leave out.", "VASP prints its BRMIX warning once in a charged cell's first, rough run, since that starts from neutral atoms' density. That one is harmless."]}, "run_times": ["r²SCAN relaxation in VASP, 2 runs (90 atoms): 802 to 1,538 s each on 16 vCPUs (AMD EPYC, Intel Xeon).", "r²SCAN force constants in VASP, 7 runs (90 atoms): 979 to 2,934 s each on 16 vCPUs (AMD EPYC, Intel Xeon).", "the change in the force constants, and the supercell's stability, 4 runs: 2 s each on 4 vCPUs (AMD EPYC, Intel Xeon).", "r²SCAN relaxation in VASP, 2 runs (160 atoms): 745 to 1,644 s each on 32 vCPUs (AMD EPYC, Intel Xeon).", "r²SCAN force constants in VASP, 9 runs (160 atoms): 1,488 to 4,354 s each on 32 vCPUs (AMD EPYC, Intel Xeon).", "the T-matrix, and the Boltzmann equation in phono3py, 3 runs: 117 to 208 s each on 16 vCPUs (AMD EPYC).", "the scattering's phase shifts, for any resonances, 3 runs: 54 to 75 s each on 16 vCPUs (AMD EPYC).", "HSE06 relaxation in VASP, 2 runs (90 atoms): 1,205 to 1,654 s each on 32 vCPUs (AMD EPYC, Intel Xeon).", "HSE06 force constants in VASP, 9 runs (90 atoms): 2,375 to 5,507 s each on 32 vCPUs (AMD EPYC, Intel Xeon).", "PBEsol relaxation in VASP (90 atoms): 515 s on 16 vCPUs (AMD EPYC).", "PBEsol force constants in VASP, 2 runs (90 atoms): 1,122 to 2,876 s each on 16 vCPUs (AMD EPYC, Intel Xeon)."]}